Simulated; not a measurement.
{"material": "amorphous Ga₀.₇Al₀.₃O₀.₉₁N₀.₃₉ on 4H-SiC", "family": "amorphous insulators on GaN and silicon carbide", "design": {"channel": "4H-SiC", "host": "Ga", "guest": "Al", "share": 0.3, "nitrogen": 0.3}, "what": "one cell of amorphous Ga₀.₇Al₀.₃O₀.₉₁N₀.₃₉", "formula": "Al17Ga39N22O51", "method": "Quenched from the melt with the learned potential PET-MAD, which also gave the vibrations, and relaxed with its cell in r²SCAN (our DFT code). The gap with vibrations is from one snapshot, so its difference from the gap at rest is noisy. A gap is at Γ. It passes over one filled level for every 20 anions, and up to as many empty ones that are spread over fewer than ten atoms. The optical permittivity is from r²SCAN in VASP.", "check_against_measurements": {"summary": "Barriers for holes were compared with 18 photoemission values from three groups, mostly of simple oxides on GaN. A change of insulator within one group's values was 0.63 eV off, against 1.03 eV for predicting no change, but among the metal oxides alone it was hardly better than predicting no change. Barriers for electrons failed the same check (1.6 eV off, no better than no change), and oxynitrides, the interface's own dipole and the other properties are unchecked.", "properties": {"barrier for holes": {"bar": "missed, with an error in a change of 0.63 eV, where 0.5 was allowed and predicting no change gives 1.03", "least_change_taken_as_resolved": "0.65 eV"}}, "failed": {"barrier for electrons": "an error in a change of 1.63 eV, against a bar of 0.50 and 1.60 for predicting no change"}}, "known_limit": "Against 12 measured cases on GaN and SiC, ten of this method's conduction edges were within about 0.8 eV, as often high as low. MgO's was about 3 eV too low, and that of an oxide of Al and Ti 1.5 eV too high. So a change in the barrier for electrons between insulators was no better than predicting none.", "caveats": ["By our own rule, a cell is partly crystallised if its cations' strongest Bragg peak is over half a perfect crystal's. Glassy ones have 0.15 to 0.4 of it, and some lie between.", "The hybrid's gaps of these glasses can miss those of real films by about 2 eV either way. Silica's is 9.9 eV against a measured 8.9 (Afanas'ev and Stesmans, 2000), and MgO's barriers on GaN are 2.3 eV for holes and 0.1 for electrons, against a measured 1.2 and 2.8 (Supardan and colleagues, 2019)."], "quench_ps": 14.4, "partly_crystallised": false, "density_g_cm3": 4.585, "optical_permittivity_zz": 3.883, "gap_ev": {"r2scan": 2.518, "hse06": 3.464, "dielectric_dependent_pbe0": 4.256, "dielectric_dependent_pbe0_with_vibrations": 4.153}, "cations": {"Al": {"anions_around": 4.412, "median_bond_angstrom": 1.825}, "Ga": {"anions_around": 4.231, "median_bond_angstrom": 1.916}}, "largest_force_left_ev_angstrom": 0.024, "structure_from_learned_potential": {"lattice_angstrom": [[11.609, 0.0, 0.0], [0.0, 11.609, 0.0], [0.0, 0.0, 11.609]], "sites_fractional": [["Ga", 0.468, 0.1323, 0.0205], ["Ga", 0.3624, 0.9627, 0.844], ["Ga", 0.5746, 0.3549, 0.9816], ["O", 0.9072, 0.7135, 0.0202], ["O", 0.6091, 0.0207, 0.4688], ["Ga", 0.2965, 0.2439, 0.8792], ["Al", 0.069, 0.3198, 0.7518], ["O", 0.0649, 0.0423, 0.9191], ["Ga", 0.0031, 0.5293, 0.3596], ["Ga", 0.007, 0.342, 0.2395], ["O", 0.1075, 0.2247, 0.6381], ["Ga", 0.0748, 0.7325, 0.5271], ["O", 0.1223, 0.0357, 0.1372], ["O", 0.2744, 0.1008, 0.7775], ["Ga", 0.1389, 0.335, 0.5231], ["N", 0.0241, 0.5064, 0.1974], ["Ga", 0.8057, 0.1568, 0.3471], ["O", 0.0001, 0.8245, 0.817], ["N", 0.7184, 0.3173, 0.9139], ["O", 0.0982, 0.6545, 0.3863], ["O", 0.9365, 0.6717, 0.586], ["N", 0.0545, 0.2478, 0.117], ["Ga", 0.4461, 0.4806, 0.8285], ["Al", 0.2699, 0.942, 0.4103], ["Ga", 0.2198, 0.5404, 0.6631], ["N", 0.1708, 0.3545, 0.8752], ["O", 0.4965, 0.2058, 0.3819], ["Ga", 0.7618, 0.2832, 0.639], ["O", 0.1497, 0.7177, 0.1543], ["Ga", 0.4056, 0.5565, 0.1035], ["N", 0.6364, 0.4153, 0.2824], ["N", 0.1886, 0.6972, 0.6366], ["Ga", 0.2071, 0.1833, 0.1415], ["N", 0.8631, 0.514, 0.4442], ["O", 0.7625, 0.9161, 0.1915], ["O", 0.4734, 0.2251, 0.6129], ["Ga", 0.1866, 0.0862, 0.6453], ["N", 0.7414, 0.2543, 0.4793], ["O", 0.2457, 0.0701, 0.4971], ["O", 0.2696, 0.8977, 0.9882], ["O", 0.3863, 0.0282, 0.3429], ["O", 0.3002, 0.5483, 0.8088], ["Al", 0.5705, 0.7918, 0.7399], ["Ga", 0.8023, 0.6661, 0.4839], ["O", 0.8401, 0.111, 0.0549], ["O", 0.4743, 0.8478, 0.862], ["Ga", 0.1473, 0.7649, 0.7818], ["Ga", 0.5134, 0.5793, 0.5829], ["Ga", 0.8425, 0.4194, 0.8624], ["Ga", 0.7615, 0.3931, 0.3899], ["Al", 0.722, 0.9184, 0.5128], ["Al", 0.9801, 0.101, 0.1266], ["Ga", 0.2605, 0.3822, 0.329], ["O", 0.809, 0.6318, 0.2162], ["O", 0.3558, 0.503, 0.5971], ["Ga", 0.6896, 0.5292, 0.1822], ["O", 0.7799, 0.8087, 0.4181], ["Ga", 0.8005, 0.7728, 0.1288], ["O", 0.2517, 0.5285, 0.0441], ["O", 0.2682, 0.8703, 0.7475], ["Al", 0.1915, 0.5146, 0.908], ["O", 0.4814, 0.0787, 0.864], ["O", 0.5933, 0.0125, 0.0434], ["Ga", 0.7119, 0.561, 0.7248], ["Al", 0.3406, 0.1677, 0.4004], ["N", 0.292, 0.3064, 0.4722], ["O", 0.6377, 0.6742, 0.8209], ["N", 0.4443, 0.3147, 0.8522], ["Al", 0.9863, 0.9802, 0.8116], ["Al", 0.5963, 0.8895, 0.949], ["O", 0.4916, 0.6554, 0.4388], ["Al", 0.7179, 0.0477, 0.1286], ["Ga", 0.5816, 0.263, 0.2418], ["N", 0.6708, 0.1563, 0.6911], ["O", 0.0993, 0.6365, 0.8722], ["N", 0.9475, 0.28, 0.8465], ["N", 0.8128, 0.4242, 0.6899], ["Ga", 0.911, 0.5669, 0.0939], ["Ga", 0.1792, 0.5653, 0.1829], ["N", 0.094, 0.3846, 0.3745], ["Ga", 0.4954, 0.5212, 0.3415], ["O", 0.3554, 0.852, 0.503], ["Ga", 0.0889, 0.7964, 0.2953], ["Al", 0.6319, 0.6321, 0.9672], ["N", 0.0765, 0.8798, 0.4557], ["Ga", 0.5291, 0.2047, 0.7654], ["Ga", 0.4157, 0.3618, 0.5527], ["O", 0.4023, 0.7305, 0.1247], ["O", 0.0477, 0.0052, 0.6716], ["Ga", 0.9625, 0.9569, 0.5424], ["O", 0.74, 0.5381, 0.03], ["Al", 0.9496, 0.6881, 0.8781], ["Al", 0.5413, 0.7656, 0.1823], ["O", 0.5405, 0.8658, 0.3041], ["Al", 0.1848, 0.0207, 0.9992], ["N", 0.665, 0.1192, 0.2578], ["Al", 0.8659, 0.9252, 0.3079], ["O", 0.8536, 0.0498, 0.8345], ["O", 0.8239, 0.928, 0.63], ["N", 0.0838, 0.4459, 0.6433], ["O", 0.6832, 0.6283, 0.5833], ["Ga", 0.2713, 0.816, 0.1292], ["O", 0.6037, 0.8455, 0.5879], ["O", 0.8603, 0.303, 0.2875], ["Ga", 0.9317, 0.5057, 0.6067], ["O", 0.5318, 0.4437, 0.482], ["O", 0.8384, 0.0126, 0.4388], ["O", 0.2341, 0.8715, 0.279], ["O", 0.6704, 0.8974, 0.8135], ["N", 0.2958, 0.1404, 0.0113], ["Ga", 0.7376, 0.0151, 0.7361], ["O", 0.9218, 0.0691, 0.2617], ["O", 0.2747, 0.2278, 0.2706], ["N", 0.6404, 0.771, 0.0526], ["Al", 0.3246, 0.7803, 0.6333], ["O", 0.854, 0.5927, 0.8121], ["O", 0.5579, 0.6167, 0.2171], ["Al", 0.5415, 0.0301, 0.3314], ["O", 0.9482, 0.8237, 0.2357], ["Ga", 0.0402, 0.3238, 0.9756], ["O", 0.5591, 0.4899, 0.7157], ["N", 0.3407, 0.5047, 0.255], ["Ga", 0.8235, 0.1914, 0.9114], ["O", 0.4528, 0.7122, 0.6709], ["N", 0.5106, 0.5207, 0.9807], ["Ga", 0.5974, 0.1756, 0.518], ["Ga", 0.5072, 0.8094, 0.4586], ["N", 0.5114, 0.2635, 0.0987], ["O", 0.9611, 0.4683, 0.9751]]}, "structure_after_r2scan": {"lattice_angstrom": [[11.31, -0.068, 0.122], [-0.068, 11.663, 0.058], [0.122, 0.058, 11.812]], "sites_fractional": [["Ga", 0.469, 0.1265, 0.0207], ["Ga", 0.3657, 0.962, 0.8437], ["Ga", 0.5679, 0.3519, 0.9817], ["O", 0.9137, 0.7148, 0.0187], ["O", 0.6044, 0.0181, 0.4675], ["Ga", 0.2971, 0.2397, 0.8787], ["Al", 0.0732, 0.3224, 0.7544], ["O", 0.0732, 0.0378, 0.9054], ["Ga", 0.999, 0.5288, 0.3591], ["Ga", 0.0062, 0.3417, 0.2417], ["O", 0.1083, 0.2271, 0.6422], ["Ga", 0.0771, 0.7318, 0.5257], ["O", 0.1142, 0.0347, 0.1315], ["O", 0.2844, 0.1034, 0.7737], ["Ga", 0.1364, 0.3384, 0.5254], ["N", 0.022, 0.5045, 0.2016], ["Ga", 0.8013, 0.1574, 0.3475], ["O", 0.99, 0.8259, 0.8088], ["N", 0.7138, 0.3137, 0.912], ["O", 0.0941, 0.6552, 0.3871], ["O", 0.9333, 0.6703, 0.5848], ["N", 0.0538, 0.2499, 0.1183], ["Ga", 0.4411, 0.4792, 0.8334], ["Al", 0.2627, 0.9406, 0.411], ["Ga", 0.219, 0.5444, 0.6717], ["N", 0.1763, 0.3503, 0.8737], ["O", 0.4939, 0.2091, 0.3862], ["Ga", 0.7586, 0.282, 0.6325], ["O", 0.1491, 0.7154, 0.1574], ["Ga", 0.4082, 0.5583, 0.1015], ["N", 0.6314, 0.4146, 0.2805], ["N", 0.1884, 0.6996, 0.6358], ["Ga", 0.2081, 0.181, 0.1404], ["N", 0.8559, 0.5144, 0.4447], ["O", 0.76, 0.9149, 0.1932], ["O", 0.4712, 0.2303, 0.6171], ["Ga", 0.1922, 0.0909, 0.6469], ["N", 0.7381, 0.2529, 0.4774], ["O", 0.2451, 0.0709, 0.4981], ["O", 0.2724, 0.899, 0.9896], ["O", 0.3819, 0.03, 0.3401], ["O", 0.2934, 0.5458, 0.8147], ["Al", 0.5723, 0.7883, 0.7418], ["Ga", 0.7991, 0.667, 0.4844], ["O", 0.8379, 0.1082, 0.054], ["O", 0.4749, 0.844, 0.8628], ["Ga", 0.1446, 0.7726, 0.7751], ["Ga", 0.5092, 0.5795, 0.5843], ["Ga", 0.8345, 0.4135, 0.8492], ["Ga", 0.7534, 0.3926, 0.3901], ["Al", 0.7218, 0.9207, 0.5159], ["Al", 0.9752, 0.1056, 0.1299], ["Ga", 0.2574, 0.3802, 0.3283], ["O", 0.8146, 0.6344, 0.2159], ["O", 0.353, 0.5, 0.5986], ["Ga", 0.6948, 0.5295, 0.1854], ["O", 0.7779, 0.8108, 0.4205], ["Ga", 0.8089, 0.7742, 0.1311], ["O", 0.2538, 0.5323, 0.0436], ["O", 0.2716, 0.8754, 0.7437], ["Al", 0.1739, 0.5178, 0.9172], ["O", 0.4882, 0.0771, 0.8655], ["O", 0.5887, 0.0033, 0.0461], ["Ga", 0.7074, 0.5592, 0.7243], ["Al", 0.3361, 0.1674, 0.3991], ["N", 0.2904, 0.3071, 0.4692], ["O", 0.6422, 0.6724, 0.8231], ["N", 0.4479, 0.3137, 0.8565], ["Al", 0.9854, 0.9805, 0.8056], ["Al", 0.5991, 0.8834, 0.9488], ["O", 0.491, 0.6559, 0.4407], ["Al", 0.7129, 0.0442, 0.1306], ["Ga", 0.578, 0.2612, 0.2421], ["N", 0.6691, 0.1531, 0.6864], ["O", 0.1018, 0.6499, 0.8671], ["N", 0.9462, 0.2896, 0.8527], ["N", 0.8067, 0.423, 0.6841], ["Ga", 0.9226, 0.5679, 0.0895], ["Ga", 0.181, 0.5634, 0.1823], ["N", 0.0883, 0.3848, 0.3779], ["Ga", 0.4942, 0.5239, 0.3418], ["O", 0.3552, 0.8536, 0.5009], ["Ga", 0.09, 0.7938, 0.2951], ["Al", 0.6432, 0.6274, 0.968], ["N", 0.0825, 0.8794, 0.4538], ["Ga", 0.5293, 0.2059, 0.7662], ["Ga", 0.4151, 0.362, 0.5493], ["O", 0.4055, 0.7308, 0.1231], ["O", 0.0509, 0.0052, 0.6674], ["Ga", 0.9672, 0.9585, 0.5402], ["O", 0.7534, 0.5325, 0.035], ["Al", 0.9482, 0.6889, 0.8763], ["Al", 0.5455, 0.7659, 0.1816], ["O", 0.5402, 0.8642, 0.3032], ["Al", 0.1822, 0.0183, 0.998], ["N", 0.6612, 0.1169, 0.2582], ["Al", 0.8624, 0.9264, 0.309], ["O", 0.8542, 0.0564, 0.831], ["O", 0.8253, 0.9315, 0.6294], ["N", 0.082, 0.4471, 0.6443], ["O", 0.6802, 0.6326, 0.5886], ["Ga", 0.2724, 0.8166, 0.1283], ["O", 0.6014, 0.8475, 0.5914], ["O", 0.8545, 0.3036, 0.2862], ["Ga", 0.9296, 0.5048, 0.6014], ["O", 0.5351, 0.4481, 0.4816], ["O", 0.8399, 0.0131, 0.4394], ["O", 0.2361, 0.8724, 0.2764], ["O", 0.6763, 0.8935, 0.8141], ["N", 0.296, 0.1377, 0.0108], ["Ga", 0.7367, 0.0159, 0.7362], ["O", 0.9183, 0.0715, 0.2627], ["O", 0.2679, 0.2261, 0.2711], ["N", 0.6483, 0.7669, 0.0508], ["Al", 0.3269, 0.7844, 0.6317], ["O", 0.8546, 0.5799, 0.8217], ["O", 0.5617, 0.619, 0.2193], ["Al", 0.5391, 0.0253, 0.3312], ["O", 0.949, 0.8281, 0.2365], ["Ga", 0.0453, 0.3257, 0.9777], ["O", 0.5539, 0.4906, 0.7173], ["N", 0.3393, 0.5046, 0.2535], ["Ga", 0.8225, 0.1912, 0.9137], ["O", 0.4513, 0.7105, 0.6737], ["N", 0.5159, 0.5181, 0.9813], ["Ga", 0.5908, 0.1715, 0.5186], ["Ga", 0.5095, 0.8093, 0.4572], ["N", 0.5141, 0.2553, 0.0995], ["O", 0.0175, 0.4854, 0.9783]]}, "run_times": ["r²SCAN and HSE06 on the channel's crystal in our DFT code (8 atoms): 8 s on 16 vCPUs (Intel Xeon).", "melt, quench and vibrations of the glass with PET-MAD, 6 runs (129 atoms): 3,050 to 4,004 s each on 4 vCPUs (AMD EPYC).", "r²SCAN relaxation of the glass in our DFT code, 6 runs (129 atoms): 147 to 541 s each on 16 vCPUs (AMD EPYC, Intel Xeon).", "levels of the glass in our DFT code, once with HSE06 and twice with dielectric-dependent PBE0, 6 runs (129 atoms): 323 to 1,130 s each on 16 vCPUs (AMD EPYC, Intel Xeon).", "melt and quench of the insulator on the channel with PET-MAD, 10 runs (303 atoms): 1,289 to 2,778 s each on 16 vCPUs (AMD EPYC).", "r²SCAN relaxation of the stack in our DFT code, 10 runs (399 atoms): 209 to 586 s each on 16 vCPUs (Intel Xeon)."]}